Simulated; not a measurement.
{"formula": "MgZnSnSe4", "space_group": "I-4", "property": "Bader charges", "method": {"name": "r²SCAN+rVV10, with Bader's analysis of the density", "program": "our DFT code", "known_error": "In our tests on over 100 crystals, our DFT code's and VASP's mean charges of an element differed by 0.01 e in the median, and by about 0.3 e at most, in perchlorates, where our DFT code's match a calculation with all the electrons."}, "notes": ["A Bader charge is not an oxidation state: in a salt it's usually smaller, and in an alloy it also counts how the atoms share the space.", "Our own script averages the atoms' charges, and gives any maximum of the density on a bond between two like atoms of a non-metal or metalloid to those atoms.", "The values leave out spin–orbit coupling.", "The remaining notes are on the crystal's structure and ground state.", "The gap in r²SCAN+rVV10 is typically 20 to 30% too narrow, by our tests.", "With spin–orbit coupling a gap in r²SCAN+rVV10 is usually too narrow, so it needn't be nearer the real one than the gap without."], "values": {"mean_charges_e": {"Mg": 1.64, "Zn": 0.8, "Sn": 1.28, "Se": -0.93}, "mean_basin_volumes_Å3": {"Mg": 6.9, "Zn": 14.8, "Sn": 21.1, "Se": 35.4}}, "structure": {"cell": {"a": 5.737, "c": 11.21}, "sites": [["Mg", "2a", 0, 0, 0], ["Zn", "2c", 0, 0.5, 0.25], ["Sn", "2b", 0, 0, 0.5], ["Se", "8g", 0.2352, 0.259, 0.6395]], "relaxed_in": "r²SCAN+rVV10", "starting_structure": "a calculated one from the Alexandria database"}, "ground_state": {"method": "r²SCAN+rVV10", "program": "our DFT code", "energy_above_hull_meV_per_atom": 43, "magnetic_order": "none"}, "run_times": {"this_property": ["Our DFT code, r²SCAN+rVV10 single point with Bader charges (7 atoms, 200 k-points): 29 s on 4 vCPUs (AMD EPYC)."]}}